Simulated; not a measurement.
{"formula": "C10H10O4", "space_group": "P-1", "property": "relaxed structure and formation energy", "method": {"name": "r²SCAN+rVV10", "program": "dft", "known_error": "On molecular and organic crystals with hydrogen in our tests, none with a Hubbard U, it put 14 formation energies 0.1 eV per atom below their measured enthalpies, and made volumes 5% too small, on average. Its competing phases and elements may have used any of our builds. Put on one zero, their energies agreed within 0.13 meV per atom in nine of ten, but about one magnetic run in fifty ended in another state."}, "notes": ["The hull is built from a list of measured and predicted phases of these elements, in the same method. Most of those were relaxed by a learned potential and then loosely by DFT, which in a few left the potential's cell as it was.", "The formation energy leaves out zero-point energy, which matters with so much hydrogen.", "The cohesive energy is relative to free atoms, and not to free molecules.", "An organic compound can lie far above the hull and still keep, since its bonds change only over high barriers.", "The groups are judged by their atoms' distances, and leave out bonds to metals.", "A label such as C1 counts that element's sites, in the structure's order.", "The formation energy is relative to graphite, H₂ molecules and O₂ molecules.", "Our list of phases has no other structure of this formula, so none was compared."], "caution": "Some of these results are doubtful; see the notes after them.", "structure": {"cell": {"a": 6.904, "b": 7.925, "c": 8.34, "alpha": 98.85, "beta": 114.2, "gamma": 93.37}, "sites": [["C", "2i", 0.0192, 0.0982, 0.3786], ["C", "2i", 0.0554, 0.0806, 0.6762], ["C", "2i", 0.0741, 0.1765, 0.5552], ["C", "2i", 0.111, 0.3619, 0.3078], ["C", "2i", 0.1153, 0.1678, 0.8616], ["C", "2i", 0.3575, 0.6761, 0.0899], ["C", "2i", 0.4318, 0.8237, 0.4381], ["C", "2i", 0.4405, 0.7895, 0.7293], ["C", "2i", 0.4566, 0.9228, 0.3224], ["C", "2i", 0.4742, 0.8985, 0.6139], ["H", "2i", -0.0021, 0.4314, 0.3435], ["H", "2i", 0.1123, 0.0844, 0.9554], ["H", "2i", 0.1205, 0.4, 0.1913], ["H", "2i", 0.1332, 0.3126, 0.6044], ["H", "2i", 0.2032, 0.6391, 0.0904], ["H", "2i", 0.2688, 0.3871, 0.4208], ["H", "2i", 0.343, 0.6482, 0.9537], ["H", "2i", 0.3777, 0.6866, 0.3958], ["H", "2i", 0.4676, 0.8565, 0.8643], ["H", "2i", 0.4784, 0.6051, 0.1726], ["O", "2i", 0.0354, 0.1809, 0.2541], ["O", "2i", 0.1654, 0.3234, 0.9128], ["O", "2i", 0.3839, 0.6341, 0.6823], ["O", "2i", 0.4204, 0.8589, 0.1519]], "relaxed_in": "r²SCAN+rVV10", "before_relaxation": {"source": "a measured one from the Crystallography Open Database", "space_group": "P-1", "cell": {"a": 7.133, "b": 8.005, "c": 8.452, "alpha": 99.57, "beta": 112.75, "gamma": 93.15}, "sites": [["C", "2i", 0.0208, 0.0968, 0.3815], ["C", "2i", 0.0509, 0.0795, 0.6732], ["C", "2i", 0.071, 0.175, 0.5552], ["C", "2i", 0.1029, 0.3592, 0.3085], ["C", "2i", 0.1068, 0.1663, 0.8571], ["C", "2i", 0.365, 0.6762, 0.0945], ["C", "2i", 0.435, 0.8247, 0.44], ["C", "2i", 0.4428, 0.7938, 0.7287], ["C", "2i", 0.46, 0.922, 0.3257], ["C", "2i", 0.4745, 0.9012, 0.6129], ["H", "2i", 0.0056, 0.4165, 0.3473], ["H", "2i", 0.105, 0.0987, 0.939], ["H", "2i", 0.1087, 0.4026, 0.2085], ["H", "2i", 0.1191, 0.2938, 0.5936], ["H", "2i", 0.2359, 0.6449, 0.1047], ["H", "2i", 0.2393, 0.3817, 0.4048], ["H", "2i", 0.3459, 0.645, 0.9716], ["H", "2i", 0.3909, 0.7054, 0.4002], ["H", "2i", 0.4651, 0.8472, 0.8447], ["H", "2i", 0.4716, 0.6153, 0.1655], ["O", "2i", 0.0371, 0.1784, 0.2573], ["O", "2i", 0.1547, 0.3196, 0.9086], ["O", "2i", 0.3895, 0.6401, 0.6832], ["O", "2i", 0.4262, 0.8577, 0.156]]}}, "values": {"formation_energy_eV_per_atom": -0.285, "energy_above_hull_meV_per_atom": 276, "cohesive_energy_eV_per_atom": 4.95, "band_gap_eV": 1.67, "gap_is_direct": true, "least_direct_gap_eV": 1.67, "density_g_per_cm3": 1.58, "volume_Å3_per_atom": 8.49, "magnetic_order": "none", "covalent_groups_of_non_metals_per_formula_unit": {"C10H10O4": 1}, "dimensions_of_bonding": 0, "is_polar": false, "nearest_neighbours_Å": {"C–H": 1.08, "C–O": 1.22, "C–C": 1.39}, "neighbours": {"C1 and C9": "1 O at 1.35 Å and 2 C at 1.39 to 1.42 Å", "C2 and C10": "3 C at 1.39 to 1.47 Å", "C3 and C7": "1 H at 1.08 Å and 2 C at 1.39 Å (C–C–C 121°)", "C4 and C6": "3 H at 1.08 to 1.09 Å and 1 O at 1.43 to 1.44 Å", "C5 and C8": "1 H at 1.10 Å, 1 O at 1.22 Å and 1 C at 1.46 to 1.47 Å (O–C–C 123 to 124°)", "H1, H2, H3, H4, H5, H6, H7, H8, H9 and H10": "1 C at 1.08 to 1.10 Å", "O1 and O4": "2 C at 1.35 to 1.44 Å (117° apart)", "O2 and O3": "1 C at 1.22 Å"}, "lowest_mixture_of_other_formulas": [{"formula": "H2O", "space_group": "R-3", "share_of_atoms": 0.5, "formation_energy_eV_per_atom": -1.067, "structure_is_from": "the Materials Project"}, {"formula": "C", "share_of_atoms": 0.396}, {"formula": "CH4", "space_group": "I-43m", "share_of_atoms": 0.104, "formation_energy_eV_per_atom": -0.258, "structure_is_from": "the Materials Project"}], "energy_above_that_mixture_meV_per_atom": 276}, "measured": ["Measured at 122 K: a = 7.133 Å, b = 8.005 Å, c = 8.452 Å, α = 99.57°, β = 112.75° and γ = 93.15° (Acta Crystallographica E, 2005; COD 2205162). The relaxed volume is 6.3% smaller. In the measured cell, the relaxed fractional coordinates put every atom but H within 0.08 Å of its measured place, and every H within 0.22 Å. A measured place of H is often rough, above all where it was found with X-rays, which hardly see H and put it too near the atom that it is bonded to.", "Measured: volume 9.59 Å³/atom (133 K, diffraction).", "Measured: volume 9.77 Å³/atom (296 K, diffraction).", "Measured: volume 9.06 Å³/atom (122 K, diffraction)."], "notes_on_the_results": {"notes": ["DFT reaches this structure both by itself and after a learned potential has taken the relaxation's first steps. No distortion of lower symmetry was looked for, except any that an order of spins or orbitals brings, so the crystal may be unstable against one.", "Its volume ends 6% smaller than in the measured structure from which it began. The calculation leaves out thermal and zero-point expansion.", "The strongest bonds, judged by their lengths, form separate C₁₀H₁₀O₄ groups, and the shortest contact between those is H–H at 2.18 Å. Between atoms other than H it is C–O at 2.91 Å.", "No moments survive from a start with parallel spins.", "The band gap is direct, at the zone-boundary point k = (0, 0.5, 0). Here k is in the reciprocal axes of the conventional cell.", "In our tests on crystals of molecules, so narrow a gap in r²SCAN+rVV10 was typically 25 to 40% narrower than HSE06's, which may itself be too narrow."]}, "run_times": {"relaxation_and_ground_state": ["The learned potential PET-MAD, first guess at the structure, which DFT may not use (48 atoms): 43 s on 4 vCPUs (AMD EPYC).", "r²SCAN+rVV10 single point, 2 runs (48 atoms, spin-polarised): 15 s (3×3×3 k-mesh) and 21 s (36 k-points) on 16 vCPUs (Intel Xeon).", "r²SCAN+rVV10 relaxation, 5 runs (48 atoms): from 9 s (112 k-points, 2 steps) to 32 s (3×3×3 k-mesh, 14 steps) on 16 vCPUs, summing to 88 s.", "r²SCAN+rVV10 single point with band energies, 3 runs (48 atoms, 36 k-points): from 14 s (bands at 15 k-points) to 42 s (bands at 124 k-points) on 16 vCPUs (Intel Xeon), summing to 75 s.", "Together these used 56 vCPU-minutes."]}}